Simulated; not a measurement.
{"formula": "La21Cr8C12Sb7", "space_group": "Fm-3m", "property": "relaxed structure and formation energy", "method": {"name": "r²SCAN", "program": "dft", "known_error": "On magnetic metals in our tests, it missed measured formation enthalpies by 0.08 eV per atom and volumes by 2% on average. Its competing phases and elements may have used any of our builds. Put on one zero, their energies agreed within 0.13 meV per atom in nine of ten, but about one magnetic run in fifty ended in another state."}, "notes": ["A learned potential took the relaxation's first steps, and DFT finished it. No distortion of lower symmetry was looked for, except any that an order of spins or orbitals brings, so the crystal may be unstable against one.", "The values with spin–orbit coupling rest on a further run, with no atom moved and the spins started along c. All the others leave it out.", "The hull is built from a list of measured and predicted phases of these elements, in the same method. Most of those were relaxed by a learned potential and then loosely by DFT, which in a few left the potential's cell as it was.", "In our tests the cohesive energies of 22 transition metals missed by 0.4 eV per atom on average, and a compound carries its elements' errors in proportion.", "The states at the Fermi level are averaged over about 0.1 eV.", "A label such as La1 counts that element's sites, in the structure's order.", "Our list of phases has no other structure of this formula, so none was compared.", "r²SCAN puts the magnetic metals Cr, Fe and Co too low in energy beside many of their compounds, so one that has been made can seem unstable, most of all where that element is among its competing phases. In our tests, the formation energies of CoSb, Co₂P, Zr₂Co, HfCo₂, FeGe, FeSi and Cr₃Si lay about 0.1 to 0.2 eV per atom above measured ones, but those of Pt's alloys with Cr or Fe (CrPt₃, FePt, FePt₃ and Fe₃Pt) lay about as far below.", "r²SCAN can give a metal moments that are too large, or that the real one lacks, and can choose the wrong order."], "caution": "Some of these results are doubtful; see the notes after them.", "values": {"formation_energy_eV_per_atom": -0.68, "energy_above_hull_meV_per_atom": 0, "cohesive_energy_eV_per_atom": 5.26, "band_gap_eV": 0.0, "states_at_fermi_level_per_eV_per_atom": 0.64, "unenhanced_sommerfeld_coefficient_mJ_per_K2_per_mol_of_atoms": 1.51, "density_g_per_cm3": 6.32, "volume_Å3_per_atom": 23.69, "magnetic_order": "ferrimagnetic", "kind_of_order_is_decided_in_this_method": false, "net_moment_μB_per_formula_unit": 1.34, "formation_energy_with_spin_orbit_eV_per_atom": -0.682, "band_gap_with_spin_orbit_eV": 0.0, "states_at_fermi_level_with_spin_orbit_per_eV_per_atom": 0.63, "dimensions_of_bonding": 3, "is_polar": false, "nearest_neighbours_Å": {"Cr–C": 1.96, "La–C": 2.56, "La–Sb": 3.39}, "neighbours": {"La1": "6 Sb at 3.46 Å and 8 La at 3.88 Å", "La2": "3 C at 2.74 Å, 3 Cr at 3.14 Å, 3 Sb at 3.39 Å and 7 La (1 at 3.88 and 6 at 3.97 Å)", "La3": "2 C at 2.56 Å (86° apart), 2 Cr at 3.30 Å, 3 Sb (2 at 3.46 and 1 at 3.99 Å) and 9 La (1 at 3.74, 4 at 3.97 and 4 at 3.99 Å)", "Cr": "3 C at 1.96 Å, 3 Cr at 2.54 Å and 6 La (3 at 3.14 and 3 at 3.30 Å)", "C": "2 Cr at 1.96 Å (80° apart) and 4 La (2 at 2.56 and 2 at 2.74 Å) [CCr₂La₄ octahedron, angles 80 to 97°]", "Sb1": "12 La at 3.99 Å [cuboctahedron]", "Sb2": "9 La (4 at 3.39 and 5 at 3.46 Å)"}, "lowest_mixture_of_other_formulas": [{"formula": "La12Cr5C15", "space_group": "P-62m", "share_of_atoms": 0.469, "formation_energy_eV_per_atom": -0.265, "structure_is_by_analogy": true}, {"formula": "La5CSb3", "space_group": "P6_3/mcm", "share_of_atoms": 0.271, "formation_energy_eV_per_atom": -1.123, "structure_is_from": "our own calculations"}, {"formula": "La2Sb", "space_group": "I4/mmm", "share_of_atoms": 0.167, "formation_energy_eV_per_atom": -1.083, "structure_is_from": "the Materials Project"}, {"formula": "Cr", "share_of_atoms": 0.093}], "energy_above_that_mixture_meV_per_atom": -71}, "structure": {"cell": {"a": 16.569}, "sites": [["La", "4a", 0, 0, 0], ["La", "32f", 0.1351, 0.1351, 0.1351], ["La", "48i", 0.5, 0.1702, 0.1702], ["Cr", "32f", 0.3041, 0.3041, 0.3041], ["C", "48g", 0.1054, 0.25, 0.25], ["Sb", "4b", 0.5, 0.5, 0.5], ["Sb", "24e", 0.2091, 0, 0]], "relaxed_in": "r²SCAN", "before_relaxation": {"source": "a guess, made by putting other elements into another crystal's structure, and relaxing or resizing it with learned potentials", "space_group": "Fm-3m", "cell": {"a": 16.56}, "sites": [["La", "4a", 0, 0, 0], ["La", "32f", 0.1354, 0.1354, 0.1354], ["La", "48i", 0.5, 0.1695, 0.1695], ["Cr", "32f", 0.308, 0.308, 0.308], ["C", "48g", 0.1046, 0.25, 0.25], ["Sb", "4b", 0.5, 0.5, 0.5], ["Sb", "24e", 0.2084, 0, 0]]}}, "notes_on_the_results": {"notes": ["Through its 3 C, La2 shares edges with 3 Cr, and corners with 9 La (La–C–La 97 to 159°). Through its 2 C, La3 shares an edge with 1 La, and corners with 4 La (La–C–La 97°) and 4 Cr. Through its 3 C, Cr shares edges with 3 La, and corners with 6 La and 3 Cr (Cr–C–Cr 80°). That count leaves out Sb.", "The formation energy is relative to double hcp La, antiferromagnetic bcc Cr, graphite and rhombohedral Sb.", "The relaxed crystal is itself among the listed phases, one built by analogy with a form of La₂₁Mn₈C₁₂Sb₇.", "The magnetic order is undecided, since the runs disagree on how the lowest states rank.", "In its magnetic order, a distortion shifts atoms by up to 0.01 Å, which is averaged out in the structure that is given."]}, "run_times": {"relaxation_and_ground_state": ["The learned potential PET-OMat, first guess at the structure, which DFT may not use (48 atoms): 12 s on 4 vCPUs (AMD EPYC).", "r²SCAN single point (48 atoms, 2×2×2 k-mesh, spin-polarised): 56 s on 4 vCPUs (Intel Xeon).", "r²SCAN single point, 28 runs (light settings): from 15 s (48 atoms, 4×4×4 k-mesh) to 14 min (48 atoms, 4×4×4 k-mesh, spin-polarised) on 16 vCPUs (Intel Xeon), summing to 1.9 h.", "r²SCAN relaxation, 9 runs: from 68 s (48 atoms, 4×4×4 k-mesh, 7 steps) to 11 min (96 atoms, 36 k-points, spin-polarised, 7 steps) on 16 vCPUs (Intel Xeon), summing to 43 min.", "r²SCAN single point with band energies (48 atoms, 5×5×5 k-mesh, bands at 20 k-points, spin-polarised): 3.4 min on 16 vCPUs (Intel Xeon).", "r²SCAN single point with density of states (48 atoms, 16 k-points, 128-point k-mesh for the density of states, spin-polarised): 91 s on 16 vCPUs (Intel Xeon).", "r²SCAN+SOC single point with density of states (48 atoms, 16 k-points, 128-point k-mesh for the density of states): 8.4 min on 16 vCPUs (Intel Xeon).", "Together these used 45 vCPU-hours."]}}